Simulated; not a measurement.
{"material": "amorphous Hf₅₆La₄₄ oxynitride with 24% N", "nominal_atomic_percent": {"Hf": 21.63, "La": 16.99, "N": 14.73, "O": 46.65}, "how_its_cells_were_made": "The learned potential PET-MAD-S 1.6 cooled 6 melts of about 101 atoms (starting temperature 4400 to 4500 K) at 97 to 99 K/ps, with its pressure corrected to DFT's, to 45% of their starting temperature, and then to 300 K in a few ps. VASP, in r²SCAN+rVV10 without spin, then relaxed each glass's atoms and volume at 0 K. Springs kept the hot anions from pairing. So fast a quench leaves more disorder than a real glass has, and the composition may really crystallise or unmix.", "cell": "Number 4 of 6. One cell's values scatter about the glass's.", "atoms_in_the_cell": {"Hf": 22, "La": 17, "N": 15, "O": 47}, "structure": {"method": "A learned potential's quench, last relaxed in r²SCAN+rVV10 by our DFT code.", "cubic_cell_side_angstrom": 11.412, "positions_angstrom": {"Hf": [[10.15, 3.39, 10.68], [4.07, 0.58, 0.98], [1.28, 6.35, 6.6], [1.39, 2.18, 0.91], [6.25, 1.89, 3.25], [0.46, 4.96, 2.04], [4.17, 7.5, 9.43], [3.36, 0.31, 4.22], [5.84, 9.72, 3.57], [6.37, 3.27, 6.1], [8.83, 2.14, 8.06], [9.32, 10.02, 2.26], [1.39, 10.44, 1.72], [5.93, 5.82, 3.98], [6.85, 7.68, 0.65], [4.05, 2.32, 9.53], [8.04, 4.67, 2.14], [0.86, 8.7, 4.33], [0.55, 1.28, 4.0], [4.1, 4.86, 7.52], [9.51, 1.83, 2.01], [10.8, 8.85, 7.8]], "La": [[9.99, 4.09, 4.76], [6.74, 5.13, 9.98], [7.53, 8.97, 8.79], [4.53, 4.14, 1.11], [2.68, 10.44, 9.66], [4.42, 8.05, 6.26], [8.9, 0.2, 5.28], [5.39, 0.12, 7.11], [10.27, 7.45, 0.04], [1.24, 2.49, 7.33], [10.56, 11.25, 10.28], [3.31, 7.63, 1.29], [1.57, 5.64, 10.04], [9.57, 5.55, 8.05], [8.58, 8.02, 5.08], [7.12, 1.48, 10.96], [3.01, 4.27, 4.21]], "N": [[6.66, 5.73, 1.1], [3.18, 2.25, 11.41], [8.04, 5.63, 4.07], [8.25, 2.33, 3.6], [1.48, 10.64, 4.2], [7.78, 10.17, 3.71], [5.15, 5.06, 5.72], [2.26, 0.91, 2.38], [2.93, 6.62, 7.89], [10.7, 2.31, 8.87], [5.83, 3.83, 3.23], [11.26, 2.83, 2.8], [4.92, 0.04, 2.89], [5.32, 3.08, 7.79], [8.58, 3.2, 0.72]], "O": [[4.4, 10.24, 5.21], [2.38, 4.5, 6.38], [8.32, 0.48, 9.14], [8.55, 8.42, 1.31], [3.99, 5.94, 10.86], [0.75, 5.4, 3.97], [10.85, 1.8, 5.63], [10.38, 5.34, 10.16], [9.71, 10.0, 6.61], [8.29, 3.39, 9.46], [4.14, 6.04, 2.92], [11.29, 7.83, 5.98], [6.08, 7.85, 4.58], [7.42, 1.38, 6.63], [0.58, 3.91, 0.08], [5.58, 8.59, 1.95], [4.33, 9.27, 8.31], [3.12, 1.0, 8.22], [1.06, 6.45, 0.81], [9.8, 9.08, 9.58], [2.77, 3.79, 8.91], [5.58, 3.29, 10.52], [5.23, 1.72, 5.1], [10.34, 8.84, 3.63], [6.72, 9.74, 6.81], [10.79, 1.71, 0.31], [10.97, 9.79, 0.92], [5.72, 8.31, 10.53], [8.82, 7.58, 7.41], [8.07, 7.07, 10.39], [2.52, 8.14, 10.37], [2.34, 7.55, 5.26], [10.4, 0.2, 3.14], [2.28, 3.91, 2.02], [4.89, 0.44, 10.41], [3.19, 10.08, 0.87], [8.35, 3.79, 6.73], [0.21, 6.96, 8.36], [0.61, 10.25, 8.54], [2.26, 1.9, 5.04], [1.56, 8.53, 2.47], [9.91, 5.49, 1.78], [5.68, 1.86, 1.32], [11.24, 4.78, 6.7], [1.31, 0.16, 11.34], [5.53, 6.29, 8.34], [8.63, 0.16, 1.03]]}}, "density": {"method": "The volume that VASP's r²SCAN+rVV10 gave after the learned potential's quench.", "known_error": "It was 4% from the measured density (root mean square) in 45 oxide glasses and dense films.", "g_per_cm3": 8.1}, "thermal_conductivity": {"method": "Calculated by the harmonic theory of Allen and Feldman, in r²SCAN+rVV10 without spin, by our plane-wave PAW DFT code. That relaxed the cell's atoms again at its volume, to 0.003 eV/Å, and found its force constants by perturbation theory, at 500 eV and Γ. They were interpolated to 4×4×4 wavevectors, with the long-ranged forces of the Born charges. A mode's diffusivity sums its couplings to the others by the heat flux, and we gave that sum's delta function a Gaussian's standard deviation of 0.94 meV, which is four spacings of the lower half of the modes. The modes have Bose–Einstein statistics, and the structure is frozen at every temperature. Anharmonicity, the long free paths of sound waves, any electrons' heat and a film's interfaces are left out.", "known_error": "It usually reads low, and it failed its check on films. For about 55 bulk oxide glasses at room temperature, it gave a median 0.8 of the measured value, and 0.65 to 1.1 for eight in ten. About a quarter of those were measured as diffusivities, which we multiplied by our own heat capacities. For 19 oxide and nitride films the median was 0.8 too, but that range was 0.5 to 1.6, and it predicted the changes between one laboratory's films no better than assuming none. In–Zn and In–Ga–Zn oxides read 0.45 to 0.75, and no oxide of Hf or Zr could be checked. Other temperatures are nearly unchecked, and the cold values can be much lower still, as Si₃N₄'s was at 100 K.", "at_300_k_w_per_m_k": 0.761, "along_x_y_and_z_at_300_k_w_per_m_k": [0.786, 0.721, 0.775], "by_temperature_w_per_m_k": {"100 K": 0.405, "150 K": 0.545, "200 K": 0.644, "250 K": 0.713, "300 K": 0.761, "400 K": 0.818, "500 K": 0.849, "600 K": 0.867}}, "dielectric_response": {"method": "Perturbation theory in r²SCAN+rVV10 by our DFT code, on a shifted 2×2×2 mesh, with the ions' part from the harmonic modes at Γ. One soft mode can dominate that part in a cell.", "known_error": "These weren't themselves checked against measurements. In 356 oxide cells both constants were a median 2% above those of a method in VASP, whose static constant erred by about 25% against measured oxides. That one was 1.6 to 1.8 times too high for five of nine films with much La or Zr, and only 0.4 to 0.6 of the four highest measured constants, those of Nb₂O₅, SrTa₂O₆, LaLuO₃ and a bismuth borate.", "electronic_dielectric_constant": 5.0, "static_dielectric_constant": 25.1, "mean_born_charges_e": {"Hf": 4.62, "La": 4.23, "N": -3.2, "O": -2.67}}, "run_times": ["r²SCAN+rVV10 relaxation, perturbation theory with a field and Allen–Feldman sums in our DFT code (101 atoms): 940 s on 16 vCPUs (AMD EPYC)."]}